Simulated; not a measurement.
{"material": "amorphous Ta₂Ti₂O₉ on monolayer MoS₂", "family": "amorphous insulators on monolayer channels", "design": {"channel": "MoS2", "host": "Ta", "guest": "Ti", "share": 0.5, "nitrogen": 0}, "what": "one periodic stack of amorphous Ta₂Ti₂O₉ and monolayer MoS₂, with two interfaces", "formula": "Mo12Ta18Ti18H8O85S24", "method": "A stack is periodic, with one perfect trigonal prismatic sheet of 12 formula units between the two faces of a film of the insulator. The film was melted and quenched alone by the learned potential PET-MAD, with every mass set to 25 u, and four hydrogens on each face, which extra anions balance (two H₂O in an oxide). Restraints kept it within 21 Å, the anions apart, and each hydrogen on an anion near its face. That potential, with D3's dispersion, laid the sheet on the film and set the stack's height. Then r²SCAN+rVV10 relaxed its atoms for up to about eight steps at Γ, and r²SCAN at one other k-point lined up the sheet and the film's middle by the potentials at their atoms. The insulator's edges are medians over 6 cells of the glass alone, which PET-MAD quenched and r²SCAN relaxed. They are from PBE0 with 1/ε∞ of exact exchange, in one snapshot of PET-MAD's zero-point and 300 K vibrations. The sheet is cut from the 2H crystal, as r²SCAN+rVV10 relaxes that. Its edges are the free sheet's in HSE06, each moved as spin–orbit coupling moves r²SCAN's. The code is our DFT code, but for the crystal, the spin–orbit shifts and the glass's ε∞, which are VASP's.", "check_against_measurements": {"summary": "This method failed its check, against 20 barriers for holes by photoemission on MoS₂ and WS₂ of one or more layers. A change of insulator was 1.31 eV off (root mean square), where 0.5 was allowed and predicting no change gives 1.28. The values were 1.0 eV off, and the worst, one each of TiO₂ and ZnO, 2.5 eV. Three changes of channel on silica were 0.95 eV off, against 0.57. Six conduction edges by internal photoemission were from 0.4 eV too low to 1.4 eV too high. These figures are from before hydrogen was tethered to the anions in the melt. The channel's gap, which the barrier for electrons subtracts, is unchecked, as are the density, the permittivity and the bonds.", "properties": {}}, "caveats": ["The barriers rest on the dipoles of the film's faces, which the potential and the assumed amount of hydrogen set, and the standard errors leave that out. The potential feels no long-range field, and nothing keeps a film unpolarised. So a stack's barriers are for the film's middle, between faces whose own can differ by 2 eV. An insulator that is grown on a sheet may meet it quite differently, and its screening of the sheet's gap isn't included.", "A stack has a gap if r²SCAN gives it over 0.3 eV at its one k-point. The others are averaged in, and the mean is unsound if they are the majority.", "By our own rule, a cell is partly crystallised if its cations' strongest Bragg peak is over half a perfect crystal's. Glassy ones have 0.15 to 0.4 of it, and some lie between.", "The hybrid's gaps of these glasses can miss those of real films by about 2 eV either way. Silica's is 9.9 eV against a measured 8.9 (Afanas'ev and Stesmans, 2000).", "The quick quench leaves defects in some films, such as molecules of water, or silicon with under four anions."], "against_photoemission": "This very pair wasn't compared. In the check's TiO₂ on monolayer MoS₂, the barrier for holes is within 0.1 eV of one group's measured value. In the check's TiO₂ on multilayer MoS₂, the barrier for holes is 2.49 eV above one group's measured value. Those two groups' measurements conflict by about 2.5 eV, once the calculated change with thickness is allowed for. This design may miss by another amount.", "this_stack": {"electron_barrier_ev": 0.553, "hole_barrier_ev": 2.512, "r2scan_gap_at_one_k_point_ev": 1.796}, "mean_of_all_stacks": {"electron_barrier_ev": 0.649, "hole_barrier_ev": 2.414, "percent_with_a_gap": 100.0}, "partly_crystallised": false, "strongest_bragg_peak_of_the_cations": 0.224, "closest_pair_across_without_hydrogen": {"atoms": "S–O", "angstrom": 2.89}, "hydrogens_on_no_anion": 0, "oxygens_with_two_or_more_hydrogens": 1, "quench_ps": 14.1, "structure_from_learned_potential": {"lattice_angstrom": [[11.0, 0.0, 0.0], [-5.5, 9.526, 0.0], [0.0, 0.0, 26.767]], "sites_fractional": [["Mo", 0.1693, 0.678, 0.0533], ["S", 0.8353, 0.3463, 0.9964], ["S", 0.8355, 0.3447, 0.1121], ["Mo", 0.3354, 0.0119, 0.0528], ["S", 0.0021, 0.6775, 0.9954], ["S", 0.0036, 0.6793, 0.1116], ["Mo", 0.1695, 0.177, 0.0535], ["S", 0.8372, 0.8451, 0.9948], ["S", 0.8365, 0.8446, 0.1111], ["Mo", 0.3358, 0.51, 0.0533], ["S", 0.0029, 0.1778, 0.9955], ["S", 0.0022, 0.1771, 0.1114], ["Mo", 0.5027, 0.8451, 0.0527], ["S", 0.1689, 0.5102, 0.9957], ["S", 0.1697, 0.5115, 0.1115], ["Mo", 0.5029, 0.3444, 0.0534], ["S", 0.1691, 0.0116, 0.995], ["S", 0.1696, 0.011, 0.1113], ["Mo", 0.6713, 0.6779, 0.0527], ["S", 0.3363, 0.3437, 0.9954], ["S", 0.3361, 0.3443, 0.1115], ["Mo", 0.836, 0.0105, 0.0532], ["S", 0.5029, 0.6773, 0.995], ["S", 0.5052, 0.6784, 0.1098], ["Mo", 0.6688, 0.1782, 0.0535], ["S", 0.3354, 0.8447, 0.9947], ["S", 0.3363, 0.8464, 0.1105], ["Mo", 0.8356, 0.5117, 0.054], ["S", 0.5028, 0.1786, 0.9951], ["S", 0.5014, 0.1775, 0.1115], ["Mo", 0.0032, 0.8452, 0.0531], ["S", 0.67, 0.5105, 0.9953], ["S", 0.6689, 0.5117, 0.1115], ["Mo", 0.002, 0.3441, 0.0537], ["S", 0.6702, 0.0125, 0.995], ["S", 0.6689, 0.0107, 0.1112], ["O", 0.5651, 0.0994, 0.4424], ["Ta", 0.1864, 0.4647, 0.6073], ["O", 0.2599, 0.8042, 0.5562], ["O", 0.6841, 0.0876, 0.6556], ["O", 0.4545, 0.4998, 0.2929], ["O", 0.9316, 0.003, 0.6143], ["O", 0.8635, 0.6128, 0.4181], ["O", 0.4561, 0.537, 0.7588], ["O", 0.3243, 0.6522, 0.3129], ["O", 0.1718, 0.3527, 0.8873], ["Ti", 0.6857, 0.8555, 0.531], ["O", 0.3053, 0.7771, 0.4471], ["Ta", 0.8691, 0.816, 0.6092], ["O", 0.8531, 0.2117, 0.4311], ["Ta", 0.5315, 0.0306, 0.6098], ["O", 0.8492, 0.4466, 0.6036], ["O", 0.6284, 0.5239, 0.6803], ["O", 0.0118, 0.8593, 0.3678], ["O", 0.8182, 0.3523, 0.502], ["Ta", 0.0245, 0.3654, 0.8536], ["O", 0.56, 0.8226, 0.3885], ["O", 0.5596, 0.7592, 0.4866], ["O", 0.3621, 0.7035, 0.2034], ["Ti", 0.935, 0.2033, 0.3754], ["Ti", 0.3911, 0.8031, 0.2603], ["O", 0.0686, 0.8854, 0.4635], ["O", 0.1581, 0.8596, 0.6823], ["O", 0.7624, 0.5608, 0.5226], ["Ta", 0.2568, 0.4541, 0.3256], ["O", 0.1894, 0.4755, 0.7976], ["Ti", 0.0464, 0.1659, 0.6568], ["O", 0.6625, 0.7235, 0.596], ["O", 0.6594, 0.1398, 0.8521], ["O", 0.13, 0.9724, 0.8707], ["O", 0.0762, 0.3768, 0.3532], ["O", 0.3522, 0.0187, 0.6266], ["O", 0.5704, 0.8839, 0.5794], ["O", 0.2083, 0.2321, 0.7916], ["O", 0.3666, 0.2561, 0.6808], ["O", 0.0218, 0.1048, 0.3908], ["O", 0.528, 0.3138, 0.3991], ["O", 0.3508, 0.5892, 0.5709], ["Ta", 0.8798, 0.7134, 0.4764], ["O", 0.5294, 0.2847, 0.5027], ["O", 0.0221, 0.6634, 0.5038], ["O", 0.7121, 0.826, 0.7655], ["O", 0.255, 0.1762, 0.4535], ["Ti", 0.6612, 0.9148, 0.3298], ["O", 0.103, 0.0577, 0.6932], ["Ti", 0.5675, 0.4521, 0.5233], ["O", 0.8842, 0.6482, 0.3107], ["O", 0.7646, 0.7667, 0.435], ["Ta", 0.7189, 0.1613, 0.4842], ["O", 0.6086, 0.1201, 0.5505], ["O", 0.4736, 0.237, 0.3023], ["O", 0.3, 0.3197, 0.355], ["O", 0.9477, 0.2084, 0.8083], ["Ta", 0.8053, 0.3064, 0.6506], ["Ta", 0.5583, 0.1334, 0.7959], ["O", 0.1836, 0.3826, 0.2618], ["O", 0.1339, 0.6026, 0.6358], ["O", 0.1796, 0.2878, 0.6132], ["Ta", 0.4298, 0.171, 0.4467], ["O", 0.4126, 0.9768, 0.2477], ["O", 0.7897, 0.102, 0.3336], ["Ta", 0.4793, 0.7059, 0.6236], ["Ta", 0.6339, 0.6443, 0.7347], ["O", 0.9871, 0.9625, 0.7831], ["Ti", 0.0815, 0.7714, 0.3153], ["O", 0.1165, 0.2967, 0.7147], ["Ti", 0.3783, 0.044, 0.3055], ["O", 0.2128, 0.9724, 0.7605], ["Ti", 0.2152, 0.0662, 0.8221], ["O", 0.9858, 0.6838, 0.7539], ["O", 0.0716, 0.4562, 0.5514], ["O", 0.3997, 0.8263, 0.6423], ["O", 0.8551, 0.4051, 0.7102], ["O", 0.575, 0.8485, 0.2705], ["O", 0.963, 0.2906, 0.6362], ["O", 0.3326, 0.0094, 0.4929], ["O", 0.4366, 0.9209, 0.3378], ["O", 0.138, 0.5873, 0.8842], ["Ta", 0.8104, 0.7038, 0.3636], ["O", 0.4909, 0.421, 0.5858], ["Ta", 0.1983, 0.791, 0.6226], ["O", 0.7726, 0.0344, 0.5087], ["Ti", 0.5446, 0.6526, 0.428], ["Ti", 0.3103, 0.0683, 0.6957], ["O", 0.3359, 0.5504, 0.6616], ["O", 0.6017, 1.0, 0.7626], ["O", 0.7314, 0.5887, 0.7787], ["O", 0.4619, 0.1031, 0.7266], ["Ta", 0.1316, 0.0266, 0.4105], ["O", 0.0157, 0.7757, 0.599], ["Ti", 0.2173, 0.8297, 0.4925], ["O", 0.8775, 0.076, 0.7114], ["Ti", 0.9322, 0.4948, 0.5401], ["Ta", 0.8374, 0.4933, 0.7702], ["O", 0.1919, 0.9569, 0.2959], ["Ti", 0.0157, 0.1375, 0.7634], ["Ti", 0.481, 0.3739, 0.3422], ["O", 0.1663, 0.7234, 0.3616], ["O", 0.402, 0.109, 0.8299], ["O", 0.9285, 0.4686, 0.8221], ["O", 0.8647, 0.7868, 0.6821], ["Ti", 0.692, 0.9442, 0.7234], ["Ti", 0.5202, 0.3631, 0.6454], ["O", 0.85, 0.8301, 0.5323], ["O", 0.5945, 0.7711, 0.6849], ["O", 0.8952, 0.2858, 0.9005], ["O", 0.6028, 0.2516, 0.6352], ["Ta", 0.3503, 0.7537, 0.3813], ["O", 0.61, 0.5713, 0.3716], ["O", 0.1624, 0.7183, 0.2604], ["O", 0.7702, 0.836, 0.3313], ["O", 0.66, 0.3235, 0.7796], ["O", 0.3033, 0.0466, 0.3856], ["O", 0.3584, 0.5799, 0.3973], ["O", 0.5045, 0.5102, 0.4718], ["Ta", 0.0239, 0.8612, 0.7321], ["Ti", 0.2627, 0.4053, 0.7592], ["H", 0.5226, 0.5975, 0.2877], ["H", 0.2451, 0.4035, 0.2336], ["H", 0.1418, 0.7397, 0.2276], ["H", 0.4416, 0.7065, 0.1868], ["H", 0.7416, 0.1823, 0.8747], ["H", 0.0991, 0.6422, 0.8709], ["H", 0.1481, 0.3005, 0.9182], ["H", 0.234, 0.6316, 0.8725]]}, "structure_after_r2scan": {"lattice_angstrom": [[11.0, 0.0, 0.0], [-5.5, 9.526, 0.0], [0.0, 0.0, 26.767]], "sites_fractional": [["Mo", 0.1849, 0.6974, 0.0523], ["S", 0.8506, 0.3656, 0.9946], ["S", 0.8511, 0.3638, 0.111], ["Mo", 0.3512, 0.0312, 0.0521], ["S", 0.0179, 0.6973, 0.9941], ["S", 0.0192, 0.6984, 0.1109], ["Mo", 0.1845, 0.1972, 0.0525], ["S", 0.8522, 0.8643, 0.9936], ["S", 0.8517, 0.8646, 0.1104], ["Mo", 0.3509, 0.5304, 0.0523], ["S", 0.0186, 0.1977, 0.9937], ["S", 0.0172, 0.1968, 0.1106], ["Mo", 0.5182, 0.865, 0.0519], ["S", 0.1843, 0.5298, 0.9943], ["S", 0.1834, 0.5295, 0.1104], ["Mo", 0.5182, 0.3643, 0.0524], ["S", 0.1847, 0.0311, 0.9939], ["S", 0.185, 0.031, 0.1108], ["Mo", 0.6856, 0.6978, 0.052], ["S", 0.3512, 0.3637, 0.994], ["S", 0.3512, 0.3641, 0.1107], ["Mo", 0.8513, 0.0307, 0.0519], ["S", 0.5179, 0.6974, 0.9938], ["S", 0.5192, 0.6983, 0.1097], ["Mo", 0.6845, 0.1978, 0.0524], ["S", 0.351, 0.8643, 0.9937], ["S", 0.3516, 0.8648, 0.1103], ["Mo", 0.8514, 0.5312, 0.0529], ["S", 0.5181, 0.1979, 0.9938], ["S", 0.5177, 0.1975, 0.1107], ["Mo", 0.0186, 0.8647, 0.0523], ["S", 0.6854, 0.5307, 0.994], ["S", 0.6845, 0.5313, 0.1108], ["Mo", 0.0171, 0.3635, 0.0522], ["S", 0.6849, 0.0318, 0.9936], ["S", 0.6848, 0.0309, 0.1104], ["O", 0.5447, 0.0692, 0.4388], ["Ta", 0.1733, 0.4537, 0.6126], ["O", 0.2546, 0.7995, 0.5599], ["O", 0.6807, 0.0883, 0.6582], ["O", 0.4393, 0.4845, 0.2938], ["O", 0.9052, 0.9903, 0.6127], ["O", 0.8557, 0.6018, 0.42], ["O", 0.4589, 0.5381, 0.7588], ["O", 0.3092, 0.6337, 0.3162], ["O", 0.2015, 0.3818, 0.877], ["Ti", 0.6719, 0.8424, 0.5313], ["O", 0.2962, 0.7652, 0.4498], ["Ta", 0.8561, 0.8066, 0.6116], ["O", 0.8294, 0.2072, 0.4316], ["Ta", 0.5273, 0.0219, 0.6138], ["O", 0.8447, 0.4484, 0.6041], ["O", 0.6205, 0.5254, 0.6754], ["O", 0.0013, 0.8468, 0.3689], ["O", 0.8227, 0.3401, 0.5069], ["Ta", 0.0413, 0.3869, 0.8512], ["O", 0.5461, 0.801, 0.39], ["O", 0.5453, 0.7296, 0.4898], ["O", 0.3471, 0.6723, 0.2063], ["Ti", 0.9148, 0.1877, 0.3794], ["Ti", 0.3751, 0.7777, 0.2613], ["O", 0.058, 0.8775, 0.4656], ["O", 0.1642, 0.8588, 0.6889], ["O", 0.7533, 0.5472, 0.5224], ["Ta", 0.2402, 0.4349, 0.3268], ["O", 0.1865, 0.4971, 0.7821], ["Ti", 0.0316, 0.153, 0.6534], ["O", 0.6505, 0.7126, 0.5992], ["O", 0.6614, 0.1267, 0.8581], ["O", 0.1551, 0.0564, 0.8674], ["O", 0.0629, 0.3572, 0.3566], ["O", 0.3491, 0.0132, 0.6291], ["O", 0.5622, 0.8731, 0.5828], ["O", 0.2165, 0.2613, 0.78], ["O", 0.3673, 0.2535, 0.6815], ["O", 0.999, 0.0867, 0.3982], ["O", 0.5199, 0.2961, 0.3947], ["O", 0.346, 0.5749, 0.5789], ["Ta", 0.8697, 0.7038, 0.478], ["O", 0.5545, 0.2664, 0.4937], ["O", 0.0155, 0.6585, 0.5059], ["O", 0.7165, 0.8161, 0.7676], ["O", 0.2522, 0.1653, 0.452], ["Ti", 0.649, 0.8966, 0.3322], ["O", 0.0973, 0.0502, 0.6852], ["Ti", 0.5637, 0.4235, 0.5185], ["O", 0.873, 0.6324, 0.3127], ["O", 0.7545, 0.7539, 0.4356], ["Ta", 0.692, 0.1522, 0.4854], ["O", 0.5977, 0.1107, 0.5539], ["O", 0.4539, 0.2153, 0.2997], ["O", 0.2854, 0.2982, 0.3539], ["O", 0.952, 0.2339, 0.8035], ["Ta", 0.8026, 0.3099, 0.6517], ["Ta", 0.5736, 0.1327, 0.7994], ["O", 0.1663, 0.3743, 0.2628], ["O", 0.1274, 0.5995, 0.6401], ["O", 0.1694, 0.2786, 0.6115], ["Ta", 0.4196, 0.1508, 0.4412], ["O", 0.398, 0.9517, 0.2489], ["O", 0.7743, 0.0854, 0.3361], ["Ta", 0.4732, 0.701, 0.6282], ["Ta", 0.6364, 0.6366, 0.7349], ["O", 0.9846, 0.9821, 0.7794], ["Ti", 0.0691, 0.7527, 0.3173], ["O", 0.1035, 0.2974, 0.7056], ["Ti", 0.3627, 0.0218, 0.3054], ["O", 0.2163, 0.0017, 0.7615], ["Ti", 0.2514, 0.1276, 0.8179], ["O", 0.9841, 0.7025, 0.7592], ["O", 0.0784, 0.4599, 0.5541], ["O", 0.3938, 0.8196, 0.6463], ["O", 0.8758, 0.4257, 0.7075], ["O", 0.5589, 0.8262, 0.274], ["O", 0.951, 0.2845, 0.6319], ["O", 0.3236, 0.0026, 0.494], ["O", 0.4225, 0.9038, 0.3406], ["O", 0.1661, 0.604, 0.8818], ["Ta", 0.7989, 0.6889, 0.3655], ["O", 0.4806, 0.3913, 0.5794], ["Ta", 0.19, 0.7875, 0.6266], ["O", 0.7398, 0.0164, 0.5046], ["Ti", 0.5294, 0.629, 0.4286], ["Ti", 0.3191, 0.0694, 0.6985], ["O", 0.324, 0.5395, 0.6702], ["O", 0.6003, 0.9873, 0.7671], ["O", 0.7199, 0.5595, 0.7758], ["O", 0.4699, 0.1023, 0.73], ["Ta", 0.1162, 0.013, 0.4122], ["O", 0.0132, 0.7777, 0.603], ["Ti", 0.212, 0.8222, 0.4959], ["O", 0.8731, 0.0739, 0.7106], ["Ti", 0.9326, 0.4885, 0.5417], ["Ta", 0.8575, 0.5027, 0.7704], ["O", 0.1771, 0.9367, 0.2958], ["Ti", 0.0213, 0.1617, 0.761], ["Ti", 0.4664, 0.3544, 0.3392], ["O", 0.1515, 0.7047, 0.3646], ["O", 0.4264, 0.1428, 0.8293], ["O", 0.9513, 0.4975, 0.8255], ["O", 0.8581, 0.7852, 0.6846], ["Ti", 0.6941, 0.9363, 0.7274], ["Ti", 0.5148, 0.3594, 0.643], ["O", 0.8347, 0.8163, 0.5336], ["O", 0.5892, 0.7666, 0.6884], ["O", 0.9169, 0.2971, 0.8978], ["O", 0.6013, 0.2521, 0.6378], ["Ta", 0.337, 0.7371, 0.3837], ["O", 0.5981, 0.5564, 0.3725], ["O", 0.1491, 0.696, 0.263], ["O", 0.7611, 0.8215, 0.3326], ["O", 0.7021, 0.3121, 0.7807], ["O", 0.2883, 0.0272, 0.3849], ["O", 0.3446, 0.5612, 0.4], ["O", 0.4938, 0.4804, 0.4694], ["Ta", 0.0254, 0.8784, 0.7333], ["Ti", 0.2642, 0.4372, 0.7426], ["H", 0.5049, 0.5824, 0.2871], ["H", 0.2163, 0.4186, 0.2323], ["H", 0.1254, 0.7099, 0.2295], ["H", 0.4225, 0.6865, 0.1838], ["H", 0.754, 0.1813, 0.875], ["H", 0.1565, 0.6728, 0.8624], ["H", 0.1932, 0.3304, 0.9072], ["H", 0.2643, 0.6351, 0.8868]]}, "definitions": "The barrier for holes is the channel's valence edge less the insulator's, and that for electrons is the insulator's conduction edge less the channel's. By our own rule, the glass's valence edge passes over one filled level for every 20 anions, which in oxides usually puts it 0.2 to 0.7 eV under the highest, and with nitrogen can put it further. Its conduction edge passes over up to as many empty levels that are spread over fewer than ten atoms.", "run_times": ["r²SCAN and HSE06 on the channel in our DFT code, 2 runs (3 to 12 atoms): 8 to 30 s each on 16 vCPUs (AMD EPYC, Intel Xeon).", "melt, quench and vibrations of the glass with PET-MAD, 6 runs (104 atoms): 1,567 to 2,513 s each on 4 vCPUs (AMD EPYC).", "r²SCAN relaxation of the glass in our DFT code, 6 runs (104 atoms): 155 to 322 s each on 16 vCPUs (AMD EPYC, Intel Xeon).", "levels of the glass in our DFT code, once with HSE06 and twice with dielectric-dependent PBE0, 6 runs (104 atoms): 269 to 443 s each on 16 vCPUs (AMD EPYC, Intel Xeon).", "melt and quench of the film with PET-MAD, 16 runs (129 atoms): 1,943 to 2,705 s each on 4 vCPUs (AMD EPYC).", "relaxation of the sheet on the film with PET-MAD and D3, 16 runs (165 atoms): 451 to 727 s each on 4 vCPUs (AMD EPYC).", "r²SCAN+rVV10 relaxation of the stack in our DFT code, 16 runs (165 atoms): 68 to 344 s each on 16 vCPUs (AMD EPYC, Intel Xeon)."]}